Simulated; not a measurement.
{"formula": "Cs3Y2(NH2)9", "space_group": "R-3c", "property": "large polarons", "method": {"name": "r²SCAN, by Fröhlich's model and Feynman's solution of it, from the band masses, the Born charges and the vibrations at Γ", "program": "dft", "known_error": "In our tests on six simple semiconductors and halides, the electrons' coupling lay within 20% of the value that follows from measurements in five (listed by Devreese, arXiv:cond-mat/0004497) and was half of it in CuCl (whose measured phonon we took from memory), and holes, edges of d or f bands and compounds of Pb, Bi or Po weren't tested."}, "notes": ["Masses are in electron masses, at the polar phonons' energy from each band edge, and α is the Fröhlich coupling. The model leaves out short-range forces, which can trap a carrier whatever its α.", "The remaining notes are on the crystal's structure and ground state.", "The gap in r²SCAN is typically 20 to 30% too narrow, by our tests."], "caution": "Some of these results are doubtful; see the notes after them.", "structure": {"cell": {"a": 12.232, "c": 18.064}, "sites": [["Cs", "18e", 0.3586, 0, 0.25], ["Y", "12c", 0, 0, 0.1537], ["N", "18e", 0.8564, 0, 0.25], ["N", "36f", 0.0068, 0.163, 0.4152], ["H", "36f", -0.0051, 0.2388, 0.4088], ["H", "36f", 0.0495, 0.1748, 0.4653], ["H", "36f", 0.0732, 0.2319, 0.7604]], "relaxed_in": "r²SCAN", "starting_structure": "a calculated one from the Materials Project"}, "values": {"electron_frohlich_coupling": null, "electron_polaron_binding_meV": null, "electron_polaron_mass_m_e": null, "hole_frohlich_coupling": null, "hole_polaron_binding_meV": null, "hole_polaron_mass_m_e": null, "mean_longitudinal_polar_phonon_meV": null}, "ground_state": {"method": "r²SCAN", "program": "dft", "energy_above_hull_meV_per_atom": 0, "magnetic_order": "none"}, "notes_on_the_results": {"notes": ["A vibration at Γ is imaginary, at 225i cm⁻¹, so the crystal would distort. That vibration's kinetic energy is 91% H.", "ε∞ is 2.97. What follows is for the undistorted crystal, and leaves out any vibration that stays imaginary with the long wave's own field. By the others, 1/ε∞ − 1/ε₀, as a mean over directions, is 0.251. The longitudinal polar modes that screen most lie between 10 and 66 meV. One mean stands for them only roughly. Of all this, only ε∞ counts as a value.", "Electrons, at Γ: the conductivity mass is 0.43, and α uses ⟨√m⟩² = 0.43. Summed over the polar modes, α is 3.69, and with a mean phonon of 31 meV the length √(ħ/2mω) is 16.7 Å. The polaron is bound by 122 meV, and its mass is 0.99. None of these numbers for the electrons counts as a value, since the crystal would distort.", "Holes, at Γ: the conductivity mass is 3.6, and α uses ⟨√m⟩² = 2.5. Summed over the polar modes, α is 8.92, and with a mean phonon of 31 meV the length √(ħ/2mω) is 7.0 Å. The polaron is bound by 354 meV, and its mass is 250. The polaron's binding and mass are unsure, since so strongly coupled a carrier may well trap itself and hop, which a large polaron's model doesn't describe. None of these numbers for the holes counts as a value, since the crystal would distort."]}, "run_times": {"this_property": ["r²SCAN DFPT Γ-point phonons, permittivity and Born charges with their ground state (64 atoms, 3×3×3 k-mesh, further k-points of its own for the field's response): 1.8 min on 16 vCPUs (AMD EPYC).", "r²SCAN single point with band energies (64 atoms, 3×3×3 k-mesh, bands at 56 k-points): 48 s on 16 vCPUs (Intel Xeon).", "Together these used 41 vCPU-minutes."]}}